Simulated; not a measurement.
{"formula": "NaMnFe2(PO4)3", "space_group": "C2/c", "property": "effective masses", "method": {"name": "r²SCAN+U without spin–orbit coupling or phonons, as the bare bands' conductivity masses, averaged over each edge's carriers at 300 K", "program": "The DFT code and BoltzTraP2 26.3.1"}, "notes": ["A carrier's mass is the harmonic mean over directions.", "The distance to the next band is the least at one k-point, among the states within 0.1 eV of the edge.", "The masses are averaged over magnetic domains.", "The moments are held in their order, which a real crystal may have lost at 300 K. Another order, even of nearly the same energy, can halve or double a heavy mass.", "Values are capped at 50 mₑ. A heavier mass is only rough, and the interpolation's noise can make it far too light.", "These masses can depend strongly on the U, and with the same U two codes differed by a quarter in one of our tests. Real carriers in such a crystal may hop as small polarons, which are left out.", "The remaining notes are on the crystal's structure and ground state.", "In our tests on oxides, the gap in r²SCAN with a U missed measured ones by 0.5 eV on average, and was about as often too wide as too narrow.", "r²SCAN+U can choose the wrong magnetic order, or give one to a crystal that really has none."], "caution": "Some of these results are doubtful; see the notes after them.", "structure": {"cell": {"a": 12.009, "b": 12.541, "c": 6.404, "beta": 114.04}, "sites": [["Na", "4a", 0, 0, 0], ["Mn", "4e", 0, 0.2402, 0.25], ["Fe", "8f", 0.2186, 0.3484, 0.1262], ["P", "4e", 0, 0.7848, 0.25], ["P", "8f", 0.2442, 0.391, 0.6305], ["O", "8f", 0.0469, 0.2852, 0.9674], ["O", "8f", 0.1004, 0.1403, 0.7442], ["O", "8f", 0.1203, 0.1035, 0.3151], ["O", "8f", 0.1732, 0.3356, 0.3965], ["O", "8f", 0.1913, 0.4977, 0.1247], ["O", "8f", 0.2255, 0.322, 0.8168]], "relaxed_in": "r²SCAN+U (U = 1.7 eV on Mn and 2.5 eV on Fe)", "starting_structure": "a calculated one from the Open Quantum Materials Database"}, "values": {"electron_mass_mₑ": 20, "electron_masses_by_direction_mₑ": {"along b": 8.4, "along c": 32, "normal to the bc plane": "over 50"}, "electron_density_of_states_mass_mₑ": 15, "effective_density_of_conduction_states_at_300_K_per_cm3": 1.5e+21, "distance_to_the_next_conduction_band_of_its_spin_eV": 0.01, "hole_mass_mₑ": "over 50", "hole_masses_by_direction_mₑ": {"along [10−1]": 28, "along b": "over 50", "at 21° from the normal to the ab plane": "over 50"}, "hole_density_of_states_mass_mₑ": 21, "effective_density_of_valence_states_at_300_K_per_cm3": 2.4e+21, "distance_to_the_next_valence_band_of_its_spin_eV": 0.0}, "ground_state": {"method": "r²SCAN+U", "program": "dft", "energy_above_hull_meV_per_atom": 0, "magnetic_order": "antiferromagnetic"}, "notes_on_the_results": {"notes": ["Electrons: 8.40 mₑ along b, 31.6 along c and over 2000 normal to the bc plane, with a harmonic mean of 19.8. Their density-of-states mass, with all bands and valleys, is 15.4 mₑ. At the edge's own wavevector, the next band of its spin lies 0.10 eV higher. Among the states within 0.1 eV of the edge, that vertical distance falls to about 0.01 eV.", "Holes: 27.7 mₑ along [10−1], 760 along b and 1300 at 21° from the normal to the ab plane, with a harmonic mean of 78. Their density-of-states mass, with all bands and valleys, is 20.6 mₑ. At the edge's own wavevector, the next band of its spin lies 0.04 eV lower. Among the states within 0.1 eV of the edge, that vertical distance falls to zero.", "The magnetic cell is twice as large as the crystal's primitive cell. That folds the bands, so the next band can be the same one, brought from another wavevector.", "The interpolation failed our checks on a uniform k-mesh of 75 points, so these masses are from one of 192, with any finer points near the band edges."], "on_the_method": {"known_error": "We have no test on magnets or on bands as narrow as its electrons' and holes', whose masses depend strongly on the functional and the U, and whose real carriers often hop as small polarons."}}, "run_times": {"this_property": ["r²SCAN+U single point with band energies, 17 runs (76 atoms, 48 k-points, spin-polarised): from 67 s (bands at 2 k-points) to 7.7 min (bands at 160 k-points) on 16 vCPUs (AMD EPYC), summing to 85 min.", "BoltzTraP2, band interpolation and Boltzmann transport, 2 runs (76 atoms, 32 bands): 5 s (38 irreducible k-points) and 18 s (655 irreducible k-points) on 4 vCPUs.", "Together these used 23 vCPU-hours."]}}